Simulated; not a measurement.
{"formula": "Bi2MgO4", "space_group": "C2/m", "property": "point defect", "of": {"defect": "Sn on Bi's site"}, "method": {"name": "r²SCAN supercell at one k-point, searched from several starting structures in PBEsol, relaxed in VASP, given its energies by single points in our DFT code, corrected for its size, and set against HSE06's band edges", "program": "VASP 6.6.1 for the supercells' structures, with our DFT code for their energies, our DFT code for the band edges and the permittivity, and pydefect 0.10.1 for the correction", "known_error": "Twenty donors' levels were 0.15 eV from measured ones on average, but the seven deeper than 0.1 eV were 0.4 off and the worst 1.4; formation energies were 0.5 eV off for Schottky and Frenkel pairs, nearly all in halides, and a like calculation of neutral oxygen vacancies was 0.8 eV off. All those tests but the oxygen vacancies' had VASP's energies for the supercells, and not our DFT code's. The cells weren't relaxed again in our DFT code, which would usually change the energies only slightly. A capture's relaxation and emission peak are more sensitive to that."}, "notes": ["Charges from +1 to −1 were calculated, in a supercell of 56 atoms whose images lie 9.5 Å apart. There, at one mean-value k-point, away from Γ, VASP relaxed eight defect structures with PBEsol, and then, with r²SCAN, the best at each charge that the defect held. A relaxation stops, often at its first step in the second functional, once it is predicted to gain under 4 meV more in the first or 8 meV in the second, and that gain is counted. One that runs out of steps may have up to 50 meV left. The size correction (after Kumagai and Oba) uses a static permittivity of 8 to 42 by axis.", "Only the nearest neighbours are listed, so longer bonds may be left out. In such a compound of Bi, HSE06's gap may be too wide as well as too narrow, and the levels' depths err with it. The edges' error also passes into the formation energies of charged states, and of those with a shallow or localised carrier."], "caution": "Some of these results are doubtful; see the notes after them.", "values": {"host_band_gap_eV": 3.23, "stable_charges": [1, -1], "transition_levels": [{"charges": "+1/-1", "above_valence_band_eV": 2.07, "below_conduction_band_eV": 1.15}], "formation_energy_with_fermi_level_at_valence_band_top_eV": {"+1": -0.48, "0": 1.77, "-1": 3.67}, "formation_energy_with_fermi_level_in_mid_gap_eV": 1.13, "growth_for_these_energies": {"favours_the_defect": "most", "chemical_potentials_from_elements_at_0_K_eV": {"Sn": -1.5, "Bi": 0.0}, "in_equilibrium_with": ["the phases into which the crystal would decompose, in its place", "elemental Bi", "solid Bi₂O₃ from the Materials Project", "solid Bi₂Sn₂O₇ from OQMD"]}, "capture_of_a_carrier": {"charge_before": -1, "captures": "hole", "zero_phonon_line_eV": 1.9, "relaxation_energy_eV": 0.96, "mean_phonon_energy_meV": 42, "huang_rhys_factor": 22.6, "classical_barrier_to_nonradiative_capture_eV": 0.23, "emission_peak_if_radiative_eV": 0.94, "emission_width_at_300_K_eV": 0.58}}, "structure": {"cell": {"a": 10.306, "b": 3.365, "c": 6.701, "beta": 115.17}, "sites": [["Bi", "4i", 0.2051, 0, 0.2265], ["Mg", "2c", 0, 0, 0.5], ["O", "4i", 0.1679, 0, 0.8056], ["O", "4i", 0.3779, 0, 0.5502]], "relaxed_in": "r²SCAN", "starting_structure": "a calculated one from the Materials Project"}, "ground_state": {"method": "r²SCAN", "program": "our DFT code", "energy_above_hull_meV_per_atom": 49, "magnetic_order": "none"}, "notes_on_the_results": {"notes": ["Aligned by the mean electrostatic potential, HSE06's valence-band top lies 0.50 eV below r²SCAN's, and its conduction-band bottom 0.21 eV above r²SCAN's, whose gap is 2.53 eV with the supercell's settings. These values leave out spin–orbit coupling, which narrows the ground state's gap by 0.08 eV. Unless it is said below, a deep level stays put while those edges move, so its depth changes by that edge's shift.", "The formation energies and levels are from single points in our DFT code with r²SCAN, at the same k-point, on the structures that VASP relaxed: the perfect cell's and the defect's at charges of +1, 0 and −1. The elements' energies are our DFT code's too, as the chemical potentials are. The structures, the spins, the orbitals that decide which states count and the relaxation that follows a capture are VASP's. So are r²SCAN's own gap and band edges above, and the energy by which the perfect crystal traps a carrier, which therefore compares only roughly with the energies here.", "The level (+1/−1) takes more than one electron at once (negative U), and there the charge 0 lies 0.18 eV higher.", "At a charge of −1, it has 4 O at 2.16 to 2.60 Å, where Bi had 4 O at 2.14 to 2.68 Å. At a charge of +1, it has 5 O at 2.00 to 2.10 Å, where Bi had 3 O at 2.14 to 2.20 Å, and lies 0.6 Å off the site.", "These energies put the crystal 49 meV per atom above its competing phases of other formulas, so it is taken as level with them, which narrows the chemical potentials' range or fixes them.", "At a charge of −1 the defect can capture a hole from the valence-band top, which frees 1.90 eV. The atoms then move, by 4.7 amu^½ Å in mass-weighted distance, and give 0.96 eV to phonons, so the emission peaks at 0.94 eV. Of that relaxation, 0.35 eV is the correction for the cell's size, mostly for the ions' polarisation beyond it. The motion and its forces are only those within the cell. By the forces that set off that motion, the phonons' mean energy is 42 meV, and so the Huang–Rhys factor is 23. That makes the band 0.48 eV wide at half its height in the cold, and 0.58 eV at 300 K. The two states' parabolas cross 0.23 eV up, which is the classical barrier to capture without light. Any error in HSE06's gap passes into these energies. This capture is at the level (0/−1), 1.90 eV above the valence-band top and 1.33 eV below the conduction-band bottom. That isn't among the levels above, since the state at a charge of 0 misses being stable by 0.18 eV where it comes nearest. In that state, with one unpaired electron and 42% of the atoms' spin on one Sn, it has 5 O at 2.06 to 2.38 Å, where Bi had 3 O at 2.14 to 2.20 Å. Stiff modes rule the phonons' mean energy, so the Huang–Rhys factor is a lower bound. The hole is taken from its band's edge, though by this method it first traps itself in this crystal, by 0.36 eV, which would lower the zero-phonon line by as much. In our tests in GaN, this method's emission peaks were 0.15 to 0.9 eV too low.", "O₂ is taken as no richer than at 1000 K and 1 bar, and all else is at 0 K. With the Fermi level less than 0.48 eV above the valence-band top its energy is below zero, so it would form until it had pushed the Fermi level back.", "The remaining notes are on the crystal's structure and ground state.", "The crystal's relaxation began in space group C2/m with 14 atoms in the primitive cell, and ended within 0.03 Å of a smaller cell in that group.", "Another structure of this formula, one built by analogy with a form of MgSb₂O₄, in space group P4_2/mbc, lies 39 meV per atom below the crystal.", "Without spin–orbit coupling, a wide gap in r²SCAN of an oxide of Bi is typically within about 10% of the measured edge of absorption."]}, "run_times": {"this_property": ["Our DFT code, r²SCAN single point, 2 runs (7 atoms): 7 s (108 k-points) and 19 s (450 k-points) on 4 vCPUs.", "Our DFT code, HSE06 single point with band energies (7 atoms, 108 k-points, bands at 3 k-points): 45 s on 16 vCPUs (Intel Xeon).", "Our DFT code, r²SCAN single point with band energies (7 atoms, 225 k-points, bands at 4 k-points): 9 s on 4 vCPUs (Intel Xeon Platinum 8488C).", "Our DFT code, r²SCAN DFPT Γ-point phonons, permittivity and Born charges with their ground state (7 atoms, 108 k-points, further k-points of its own for the field's response): 13 s on 16 vCPUs (AMD EPYC).", "pydefect, finite-size charge corrections, 8 runs: 2 to 4 s each on 4 vCPUs (AMD EPYC), summing to 25 s.", "Our DFT code, r²SCAN single point, 4 runs (56 atoms, 1 k-point): from 21 s to 65 s (spin-polarised) on 4 vCPUs (Intel Xeon), summing to 2.8 min.", "Its runs, timed or not, include those on the perfect crystal, and any on an element, but not those behind its hull of competing phases."]}}